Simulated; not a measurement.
{"formula": "Fe3NiPt6", "space_group": "P2_1/m", "property": "relaxed structure and formation energy", "method": {"name": "r²SCAN", "program": "our DFT code", "known_error": "On magnetic metals in our tests, it missed measured formation enthalpies by 0.08 eV per atom and volumes by 2% on average. Its competing phases and elements may have used any of our builds. Put on one zero, their energies agreed within 0.13 meV per atom in nine of ten, but about one magnetic run in fifty ended in another state."}, "notes": ["A learned potential took the relaxation's first steps, and DFT finished it. No distortion of lower symmetry was looked for, except any that an order of spins or orbitals brings, so the crystal may be unstable against one.", "The values with spin–orbit coupling rest on a further run, with no atom moved and the spins started along c. All the others leave it out. In our tests on six compounds, our DFT code and VASP differed by 0.01 eV per atom on average in the coupling's effect on the formation energy.", "The hull is built from a list of measured and predicted phases of these elements, in the same method. Most of those were relaxed by a learned potential and then loosely by DFT, which in a few left the potential's cell as it was.", "In our tests the cohesive energies of 22 transition metals missed by 0.4 eV per atom on average, and a compound carries its elements' errors in proportion.", "The states at the Fermi level are averaged over about 0.1 eV.", "A label such as Fe1 counts that element's sites, in the structure's order.", "The formation energy is relative to ferromagnetic bcc Fe, ferromagnetic fcc Ni and fcc Pt.", "Our list of phases has no other structure of this formula, so none was compared.", "r²SCAN puts the magnetic metals Cr, Fe and Co too low in energy beside many of their compounds, so one that has been made can seem unstable, most of all where that element is among its competing phases. In our tests, the formation energies of CoSb, Co₂P, Zr₂Co, HfCo₂, FeGe, FeSi and Cr₃Si lay about 0.1 to 0.2 eV per atom above measured ones, but those of Pt's alloys with Cr or Fe (CrPt₃, FePt, FePt₃ and Fe₃Pt) lay about as far below.", "r²SCAN can give a metal moments that are too large, or that the real one lacks, and can choose the wrong order."], "structure": {"cell": {"a": 7.222, "b": 4.382, "c": 9.486, "beta": 110.09}, "sites": [["Fe", "2e", 0.0984, 0.25, 0.237], ["Fe", "2e", 0.2941, 0.25, 0.0275], ["Fe", "2e", 0.6911, 0.25, 0.6269], ["Ni", "2e", 0.8975, 0.25, 0.4317], ["Pt", "2e", 0.0793, 0.25, 0.7186], ["Pt", "2e", 0.2861, 0.25, 0.5261], ["Pt", "2e", 0.493, 0.25, 0.3293], ["Pt", "2e", 0.4976, 0.25, 0.8357], ["Pt", "2e", 0.7104, 0.25, 0.1397], ["Pt", "2e", 0.8964, 0.25, 0.928]], "relaxed_in": "r²SCAN", "before_relaxation": {"source": "a calculated one from the Alexandria database", "space_group": "P2_1/m", "cell": {"a": 7.254, "b": 4.421, "c": 9.507, "beta": 109.62}, "sites": [["Fe", "2e", 0.1011, 0.25, 0.2358], ["Fe", "2e", 0.2937, 0.25, 0.0304], ["Fe", "2e", 0.6933, 0.25, 0.6291], ["Ni", "2e", 0.9008, 0.25, 0.4338], ["Pt", "2e", 0.0813, 0.25, 0.7209], ["Pt", "2e", 0.2865, 0.25, 0.5262], ["Pt", "2e", 0.495, 0.25, 0.3313], ["Pt", "2e", 0.4982, 0.25, 0.8361], ["Pt", "2e", 0.7106, 0.25, 0.1396], ["Pt", "2e", 0.8971, 0.25, 0.9284]]}}, "values": {"formation_energy_eV_per_atom": -0.247, "energy_above_hull_meV_per_atom": 62, "cohesive_energy_eV_per_atom": 5.52, "band_gap_eV": 0.0, "states_at_fermi_level_per_eV_per_atom": 0.56, "unenhanced_sommerfeld_coefficient_mJ_per_K2_per_mol_of_atoms": 1.32, "density_g_per_cm3": 16.45, "volume_Å3_per_atom": 14.1, "magnetic_order": "ferromagnetic", "kind_of_order_is_decided_in_this_method": true, "net_moment_μB_per_formula_unit": 13.3, "formation_energy_with_spin_orbit_eV_per_atom": -0.232, "band_gap_with_spin_orbit_eV": 0.0, "states_at_fermi_level_with_spin_orbit_per_eV_per_atom": 0.59, "dimensions_of_bonding": 3, "is_polar": false, "nearest_neighbours_Å": {"Ni–Pt": 2.58, "Fe–Pt": 2.61}, "neighbours": {"Fe1": "8 Pt at 2.61 to 2.79 Å, 1 Ni at 2.71 Å and 3 Fe (2 at 2.73 and 1 at 2.81 Å) [anticuboctahedron]", "Fe2": "11 Pt at 2.70 to 2.82 Å and 1 Fe at 2.81 Å [anticuboctahedron]", "Fe3": "9 Pt at 2.63 to 2.79 Å, 2 Fe at 2.73 Å and 1 Ni at 2.75 Å [anticuboctahedron]", "Ni": "8 Pt at 2.58 to 2.74 Å, 2 Ni at 2.71 Å and 2 Fe at 2.71 and 2.75 Å [anticuboctahedron]", "Pt1 and Pt2": "3 Ni at 2.58 to 2.66 Å, 4 Fe at 2.61 to 2.81 Å and 5 Pt at 2.73 to 2.84 Å [anticuboctahedron]", "Pt3": "5 Fe at 2.67 to 2.73 Å, 6 Pt (2 at 2.71, 2 at 2.76 and 2 at 2.78 Å) and 1 Ni at 2.74 Å [anticuboctahedron]", "Pt4": "4 Fe (1 at 2.70, 2 at 2.72 and 1 at 2.79 Å) and 8 Pt at 2.71 to 2.84 Å [anticuboctahedron]", "Pt5": "4 Fe (1 at 2.63, 2 at 2.70 and 1 at 2.82 Å), 1 Ni at 2.63 Å and 7 Pt at 2.71 to 2.77 Å [anticuboctahedron]", "Pt6": "7 Fe (5 at 2.70, 1 at 2.73 and 1 at 2.79 Å) and 5 Pt (1 at 2.71, 3 at 2.74 and 1 at 2.77 Å) [anticuboctahedron]"}, "lowest_mixture_of_other_formulas": [{"formula": "FePt3", "space_group": "Pm-3m", "share_of_atoms": 0.4, "formation_energy_eV_per_atom": -0.297, "structure_is_from": "the Materials Project"}, {"formula": "FeNiPt2", "space_group": "P4/mmm", "share_of_atoms": 0.4, "formation_energy_eV_per_atom": -0.305, "structure_is_from": "the Materials Project"}, {"formula": "FePt", "space_group": "P4/mmm", "share_of_atoms": 0.2, "formation_energy_eV_per_atom": -0.341, "structure_is_from": "the Materials Project"}], "energy_above_that_mixture_meV_per_atom": 62}, "run_times": {"relaxation_and_ground_state": ["The learned potential PET-OMat, first guess at the structure, which DFT may not use (20 atoms): 12 s on 4 vCPUs (AMD EPYC).", "Our DFT code, r²SCAN single point (20 atoms, 36 k-points, spin-polarised): 62 s on 4 vCPUs (Intel Xeon).", "Our DFT code, r²SCAN single point, 42 runs: from 26 s (20 atoms, 168 k-points, light settings) to 4.1 min (40 atoms, 90 k-points, spin-polarised, light settings) on 16 vCPUs, summing to 61 min.", "Our DFT code, r²SCAN relaxation, 4 runs (spin-polarised, 5 steps): from 76 s to 1.9 min (both of those: 20 atoms, 140 k-points) on 16 vCPUs (Intel Xeon), summing to 5.8 min.", "Our DFT code, r²SCAN single point with band energies, 2 runs (20 atoms, 320 k-points, bands at 117 k-points, spin-polarised): 93 s to 2.1 min each on 16 vCPUs (Intel Xeon).", "Our DFT code, r²SCAN single point with density of states (20 atoms, 72 k-points, 576-point k-mesh for the density of states, spin-polarised): 95 s on 16 vCPUs (Intel Xeon).", "Our DFT code, r²SCAN+SOC single point with density of states (20 atoms, 72 k-points, 576-point k-mesh for the density of states): 5.2 min on 16 vCPUs (Intel Xeon).", "Together these used 21 vCPU-hours."]}}